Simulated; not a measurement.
{"series": "Loss of StBu from Si(StBu)Z3 as a radical, in the gas", "what_changes": "the ligand Z, which stays", "about": "These values are gathered from the members' own records, and the series may have further members that aren't given here. A pair of members is compared in the methods that have both. The methods disagree on it if two put it in opposite orders, each by more than any stated margin, and it's otherwise too close to tell if one is within that margin. Signs are counted likewise. A percentage is null where the mean size is within the margin. Agreement between methods doesn't show that they're right.", "quantities": [{"quantity": "the reaction's enthalpy at 298 K, in kJ/mol", "methods_and_checks": ["Single points, in Gaussian bases, on PBE0-D3(BJ) structures, with shared vibrational and spin–orbit terms. CCSD(T) is in a triple-zeta basis, with MP2's correction to quadruple zeta. A member may never have been made. The check that follows covers only the members that are marked as within it. On 36 measured main-group bond enthalpies (nearly all to H, halogens or alkyls, and none of them to Ga or In), ωB97M-V is off by a mean of 10 kJ/mol (3.1%), and passes the marks that were set beforehand."], "members": [{"member": "SiH3(StBu) (Z = H)", "ωB97M-V": 357.7, "PBE0-D3(BJ)": 344.2, "r²SCAN-D4": 335.0, "ωB97M(2)": 355.8, "CCSD(T)": 349.2}, {"member": "SiMe3(StBu) (Z = Me)", "ωB97M-V": 381.1, "PBE0-D3(BJ)": 361.7, "r²SCAN-D4": 353.6, "ωB97M(2)": 377.8, "CCSD(T)": 372.0}, {"member": "SiF3(StBu) (Z = F)", "ωB97M-V": 401.9, "PBE0-D3(BJ)": 383.5, "r²SCAN-D4": 378.5, "ωB97M(2)": 395.7, "CCSD(T)": 393.3}, {"member": "SiCl3(StBu) (Z = Cl)", "ωB97M-V": 368.6, "PBE0-D3(BJ)": 352.6, "r²SCAN-D4": 342.1, "ωB97M(2)": 368.6, "CCSD(T)": 362.7}, {"member": "Si(NMe2)3(StBu) (Z = NMe2, dimethylamido)", "ωB97M-V": 387.4, "PBE0-D3(BJ)": 365.9, "r²SCAN-D4": 353.0, "ωB97M(2)": 382.8, "CCSD(T)": 377.7}, {"member": "Si(OMe)3(StBu) (Z = OMe, methoxo)", "ωB97M-V": 403.7, "PBE0-D3(BJ)": 382.8, "r²SCAN-D4": 373.9, "ωB97M(2)": 398.8, "CCSD(T)": 394.8}], "agreement": {"margin": 4.0, "all methods": {"on_each_member's_sign": {"agree": 6, "disagree": 0}, "on_each_pair's_order": {"agree": 13, "disagree": 0, "too_close_to_tell": 2}}, "PBE0-D3(BJ) against ωB97M-V": {"on_each_member's_sign": {"agree": 6, "disagree": 0}, "on_each_pair's_order": {"agree": 14, "disagree": 0, "too_close_to_tell": 1}, "mean_difference": -18.3, "mean_absolute_difference_as_percent_of_the_mean_size": 4.8, "mean_absolute_difference_in_changes_between_members_as_percent_of_their_mean_size": 16.6}, "r²SCAN-D4 against ωB97M-V": {"on_each_member's_sign": {"agree": 6, "disagree": 0}, "on_each_pair's_order": {"agree": 13, "disagree": 0, "too_close_to_tell": 2}, "mean_difference": -27.4, "mean_absolute_difference_as_percent_of_the_mean_size": 7.1, "mean_absolute_difference_in_changes_between_members_as_percent_of_their_mean_size": 23.4}, "ωB97M(2) against ωB97M-V": {"on_each_member's_sign": {"agree": 6, "disagree": 0}, "on_each_pair's_order": {"agree": 14, "disagree": 0, "too_close_to_tell": 1}, "mean_difference": -3.48, "mean_absolute_difference_as_percent_of_the_mean_size": 0.9, "mean_absolute_difference_in_changes_between_members_as_percent_of_their_mean_size": 12.3}, "CCSD(T) against ωB97M-V": {"on_each_member's_sign": {"agree": 6, "disagree": 0}, "on_each_pair's_order": {"agree": 14, "disagree": 0, "too_close_to_tell": 1}, "mean_difference": -8.45, "mean_absolute_difference_as_percent_of_the_mean_size": 2.2, "mean_absolute_difference_in_changes_between_members_as_percent_of_their_mean_size": 6.3}}}, {"quantity": "the length of the bond that breaks, in Å", "methods_and_checks": ["Relaxed in PBE0-D3(BJ), in the DFT code. On 33 measured gas-phase bond lengths, PBE0-D3(BJ) is off by a mean of 0.009 Å (0.5%), and passes the marks that were set beforehand."], "members": [{"member": "SiH3(StBu) (Z = H)", "PBE0-D3(BJ)": 2.125}, {"member": "SiMe3(StBu) (Z = Me)", "PBE0-D3(BJ)": 2.149}, {"member": "SiF3(StBu) (Z = F)", "PBE0-D3(BJ)": 2.079}, {"member": "SiCl3(StBu) (Z = Cl)", "PBE0-D3(BJ)": 2.092}, {"member": "Si(NMe2)3(StBu) (Z = NMe2, dimethylamido)", "PBE0-D3(BJ)": 2.15}, {"member": "Si(OMe)3(StBu) (Z = OMe, methoxo)", "PBE0-D3(BJ)": 2.113}]}]}